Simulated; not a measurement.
{"material": "Ce(001) on WB(112) (α-MoB structure)", "family": "metal films on borides", "design": {"metal": "Ce(001)", "substrate": "WB(112)"}, "interface": "Ce(001) on WB(112) (α-MoB structure)", "metal_structure": "fcc", "model": "A clean film on a clean face, at 0 K. It is strained to a common cell with at least six of its atoms to a layer, and never to a smaller one or a multiple of that, even where the two lattices match, so it usually meets the face at many different sites. The work of adhesion is the work to part them, or twice the metal's surface energy if that is less. The contact angle follows from it by the Young–Dupré equation.", "method": "r²SCAN+rVV10 with PAW at 450 eV, in the DFT code. The learned potential PET-MAD searched for the face's reconstruction and the film's placing, and DFT relaxed the lowest that it found, with the ceramic's lower half held and the film's outer layers rigid. There is no dipole correction. Each material's crystal and surface energy, and an insulator's band edges, were calculated once beforehand, and aren't among this design's timed runs.", "check_against_measurements": {"summary": "The work of adhesion was compared with published wetting, mostly read at second hand (Samsonov 1973, Passerone 2006 and 2007, and others). Nearly all is of liquid drops, whose works were divided by 0.78, the median ratio of the liquids' measured tensions to the calculated surface energies. On 18 pairs, changes were 1.21 J/m² off, against 1.36 for predicting none. All 18 were calculated to wet fully, though 13 were measured at over 90°, perhaps on oxidised faces. Each value is then twice the metal's surface energy, whatever the substrate. With one disputed pair, Cu on TiB₂, the method is no better than predicting no change. The height is unchecked. Those pairs are all on TiB₂, ZrB₂ and HfB₂, so the other borides are unchecked, as are films of Sb, Bi and compounds.", "properties": {"work of adhesion": {"bar": "missed, with an error in a change of 1.21 J/m² where at most 0.45 was allowed, and 55% of signs right where 80% were needed", "least_change_taken_as_resolved": "1.3 J/m²"}}}, "caution": "Some of these results are doubtful; see the notes after them.", "work_of_adhesion_J_per_m2": 2.92, "work_to_part_J_per_m2": 3.47, "work_to_part_before_sides_relax_J_per_m2": 3.98, "work_to_part_by_PET_MAD_J_per_m2": 3.21, "given_back_as_sides_relax_J_per_m2": {"film": 0.19, "ceramic": 0.32}, "contact_angle_degrees": 0, "metal_surface_energy_J_per_m2": 1.46, "ceramic_surface_energy_mean_of_both_faces_J_per_m2": 2.81, "first_layer_above_highest_ceramic_atom_angstrom": 2.16, "first_layer_to_nearest_ceramic_atom": {"Ce–B": {"least_angstrom": 2.48, "mean_angstrom": 2.69, "film_atoms": 11, "film_atoms_near_the_least": 10, "near_means_within_angstrom": 0.35}, "Ce–W": {"least_angstrom": 3.07, "mean_angstrom": 3.19, "film_atoms": 11, "film_atoms_near_the_least": 11, "near_means_within_angstrom": 0.35}}, "in_the_top_angstrom_of_a_cell_of_the_bare_face": "4 B and 4 W", "area_angstrom2": 115.5, "film_principal_strains": [0.0504, -0.0632], "angle_as_laid_between_film_shortest_in_plane_bond_and_face_shortest_repeat_degrees": 44.6, "k_mesh": [6, 1, 1], "crystals": ["WB is indexed in I41/amd, with a = 3.124 Å, c = 16.869 Å, as DFT relaxed it. It started from the Crystallography Open Database's entry 9008954, which PET-MAD relaxed first."], "structure_relaxed_by_PET_MAD": {"cell_angstrom": [[4.417, 0.0, 0.0], [0.0, 26.156, 0.0], [0.0, 0.0, 27.607]], "elements": ["B", "B", "B", "B", "B", "B", "W", "W", "W", "W", "W", "W", "W", "W", "W", "W", "W", "W", "B", "B", "B", "B", "B", "B", "B", "B", "B", "B", "B", "B", "W", "W", "W", "W", "W", "W", "W", "W", "W", "W", "W", "W", "B", "B", "B", "B", "B", "B", "B", "B", "B", "B", "B", "B", "W", "W", "W", "W", "W", "W", "W", "W", "W", "W", "W", "W", "B", "B", "B", "B", "B", "B", "B", "B", "B", "B", "B", "B", "W", "W", "W", "W", "W", "W", "W", "W", "W", "W", "W", "W", "B", "B", "B", "B", "B", "B", "Ce", "Ce", "Ce", "Ce", "Ce", "Ce", "Ce", "Ce", "Ce", "Ce", "Ce", "Ce", "Ce", "Ce", "Ce", "Ce", "Ce", "Ce", "Ce", "Ce", "Ce", "Ce", "Ce", "Ce", "Ce", "Ce", "Ce", "Ce", "Ce", "Ce", "Ce", "Ce", "Ce", "Ce", "Ce", "Ce", "Ce", "Ce", "Ce", "Ce", "Ce", "Ce", "Ce", "Ce"], "positions_angstrom": [[3.302, 6.413, 5.5], [3.302, 15.132, 5.5], [3.302, 23.851, 5.5], [0.013, 2.053, 5.5], [0.013, 10.772, 5.5], [0.013, 19.491, 5.5], [2.204, 2.634, 5.838], [2.204, 11.353, 5.838], [2.204, 20.072, 5.838], [1.11, 6.994, 5.838], [1.11, 15.713, 5.838], [1.11, 24.432, 5.838], [3.298, 0.02, 6.148], [3.298, 8.739, 6.148], [3.298, 17.458, 6.148], [0.016, 4.379, 6.148], [0.016, 13.098, 6.148], [0.016, 21.817, 6.148], [2.252, 5.002, 5.744], [2.252, 13.721, 5.744], [2.252, 22.44, 5.744], [1.062, 0.642, 5.743], [1.062, 9.361, 5.743], [1.062, 18.08, 5.743], [1.091, 5.796, 7.663], [1.091, 14.515, 7.663], [1.091, 23.234, 7.663], [2.222, 1.437, 7.663], [2.222, 10.156, 7.663], [2.222, 18.874, 7.663], [0.025, 2.096, 7.854], [0.025, 10.815, 7.854], [0.025, 19.534, 7.854], [3.288, 6.456, 7.854], [3.288, 15.174, 7.854], [3.288, 23.893, 7.854], [1.104, 8.185, 8.246], [1.104, 16.904, 8.246], [1.104, 25.623, 8.246], [2.209, 3.826, 8.246], [2.209, 12.545, 8.246], [2.209, 21.264, 8.246], [0.0, 4.491, 8.42], [0.0, 13.21, 8.42], [0.0, 21.928, 8.42], [3.313, 0.132, 8.42], [3.313, 8.85, 8.42], [3.313, 17.569, 8.42], [3.309, 5.233, 9.815], [3.303, 13.962, 9.806], [3.301, 22.675, 9.796], [0.012, 0.89, 9.814], [0.008, 9.599, 9.81], [0.004, 18.322, 9.806], [2.226, 1.566, 9.966], [2.222, 10.28, 9.958], [2.216, 19.004, 9.962], [1.098, 5.911, 9.965], [1.089, 14.646, 9.959], [1.091, 23.351, 9.935], [3.299, 7.638, 10.38], [3.29, 16.37, 10.393], [3.297, 25.082, 10.365], [0.026, 3.278, 10.4], [0.016, 12.002, 10.38], [0.015, 20.721, 10.379], [2.218, 3.956, 10.608], [2.208, 12.686, 10.588], [2.204, 21.392, 10.577], [1.103, 8.322, 10.589], [1.094, 17.053, 10.598], [1.109, 25.773, 10.573], [1.124, 4.684, 12.054], [1.11, 13.418, 11.999], [1.1, 22.157, 12.026], [2.225, 0.327, 12.052], [2.203, 9.057, 12.003], [2.19, 17.797, 12.041], [-0.004, 1.005, 12.091], [-0.015, 9.747, 12.081], [-0.034, 18.497, 12.072], [3.345, 5.384, 12.088], [3.325, 14.114, 12.069], [3.315, 22.831, 12.034], [1.123, 7.077, 12.455], [1.1, 15.816, 12.462], [1.106, 24.517, 12.394], [2.217, 2.7, 12.485], [2.203, 11.447, 12.455], [2.194, 20.196, 12.473], [0.036, 3.358, 12.716], [0.024, 12.095, 12.676], [0.02, 20.863, 12.684], [3.297, 7.732, 12.67], [3.276, 16.477, 12.709], [3.302, 25.12, 12.671], [6.182, 17.949, 14.711], [8.008, 15.28, 15.121], [5.707, 13.575, 14.661], [5.587, 22.614, 14.692], [8.621, 19.908, 15.08], [4.326, 28.307, 15.12], [6.417, 26.271, 14.744], [3.653, 33.07, 15.152], [5.954, 30.853, 14.748], [4.144, 37.313, 15.162], [6.396, 35.291, 14.669], [7.481, 18.38, 17.146], [5.645, 16.043, 17.514], [3.571, 13.788, 17.416], [6.955, 23.268, 17.079], [5.31, 20.912, 17.365], [6.968, 27.847, 17.284], [5.164, 25.352, 17.109], [6.486, 32.676, 17.371], [4.503, 30.332, 17.165], [5.783, 37.483, 17.401], [3.908, 35.148, 17.435], [5.431, 18.432, 19.797], [7.84, 16.054, 19.797], [5.832, 13.676, 19.797], [5.029, 23.188, 19.797], [7.439, 20.81, 19.797], [4.628, 27.943, 19.797], [7.037, 25.565, 19.797], [4.226, 32.699, 19.797], [6.636, 30.321, 19.797], [3.824, 37.455, 19.797], [6.234, 35.077, 19.797], [7.639, 18.432, 22.107], [5.632, 16.054, 22.107], [3.624, 13.676, 22.107], [7.238, 23.188, 22.107], [5.23, 20.81, 22.107], [6.836, 27.943, 22.107], [4.828, 25.565, 22.107], [6.435, 32.699, 22.107], [4.427, 30.321, 22.107], [6.033, 37.455, 22.107], [4.025, 35.077, 22.107]]}, "structure_relaxed_by_DFT": {"cell_angstrom": [[4.417, 0.0, 0.0], [0.0, 26.156, 0.0], [0.0, 0.0, 27.607]], "elements": ["B", "B", "B", "B", "B", "B", "W", "W", "W", "W", "W", "W", "W", "W", "W", "W", "W", "W", "B", "B", "B", "B", "B", "B", "B", "B", "B", "B", "B", "B", "W", "W", "W", "W", "W", "W", "W", "W", "W", "W", "W", "W", "B", "B", "B", "B", "B", "B", "B", "B", "B", "B", "B", "B", "W", "W", "W", "W", "W", "W", "W", "W", "W", "W", "W", "W", "B", "B", "B", "B", "B", "B", "B", "B", "B", "B", "B", "B", "W", "W", "W", "W", "W", "W", "W", "W", "W", "W", "W", "W", "B", "B", "B", "B", "B", "B", "Ce", "Ce", "Ce", "Ce", "Ce", "Ce", "Ce", "Ce", "Ce", "Ce", "Ce", "Ce", "Ce", "Ce", "Ce", "Ce", "Ce", "Ce", "Ce", "Ce", "Ce", "Ce", "Ce", "Ce", "Ce", "Ce", "Ce", "Ce", "Ce", "Ce", "Ce", "Ce", "Ce", "Ce", "Ce", "Ce", "Ce", "Ce", "Ce", "Ce", "Ce", "Ce", "Ce", "Ce"], "positions_angstrom": [[3.302, 6.413, 5.5], [3.302, 15.132, 5.5], [3.302, 23.851, 5.5], [0.013, 2.053, 5.5], [0.013, 10.772, 5.5], [0.013, 19.491, 5.5], [2.204, 2.634, 5.838], [2.204, 11.353, 5.838], [2.204, 20.072, 5.838], [1.11, 6.994, 5.838], [1.11, 15.713, 5.838], [1.11, 24.432, 5.838], [3.298, 0.02, 6.148], [3.298, 8.739, 6.148], [3.298, 17.458, 6.148], [0.016, 4.379, 6.148], [0.016, 13.098, 6.148], [0.016, 21.817, 6.148], [2.252, 5.002, 5.744], [2.252, 13.721, 5.744], [2.252, 22.44, 5.744], [1.062, 0.642, 5.743], [1.062, 9.361, 5.743], [1.062, 18.08, 5.743], [1.091, 5.796, 7.663], [1.091, 14.515, 7.663], [1.091, 23.234, 7.663], [2.222, 1.437, 7.663], [2.222, 10.156, 7.663], [2.222, 18.874, 7.663], [0.025, 2.096, 7.854], [0.025, 10.815, 7.854], [0.025, 19.534, 7.854], [3.288, 6.456, 7.854], [3.288, 15.174, 7.854], [3.288, 23.893, 7.854], [1.104, 8.185, 8.246], [1.104, 16.904, 8.246], [1.104, 25.623, 8.246], [2.209, 3.826, 8.246], [2.209, 12.545, 8.246], [2.209, 21.264, 8.246], [0.0, 4.491, 8.42], [0.0, 13.21, 8.42], [0.0, 21.928, 8.42], [3.313, 0.132, 8.42], [3.313, 8.85, 8.42], [3.313, 17.569, 8.42], [3.324, 5.23, 9.809], [3.313, 13.958, 9.802], [3.296, 22.674, 9.812], [0.008, 0.883, 9.811], [0.004, 9.6, 9.806], [-0.01, 18.324, 9.804], [2.221, 1.557, 9.964], [2.212, 10.275, 9.957], [2.197, 18.998, 9.948], [1.118, 5.906, 9.955], [1.107, 14.634, 9.951], [1.088, 23.35, 9.949], [3.32, 7.629, 10.38], [3.296, 16.358, 10.375], [3.288, 25.068, 10.349], [0.025, 3.27, 10.409], [0.009, 11.994, 10.388], [-0.011, 20.713, 10.379], [2.217, 3.937, 10.592], [2.206, 12.67, 10.574], [2.184, 21.38, 10.565], [1.123, 8.307, 10.569], [1.097, 17.036, 10.57], [1.112, 25.742, 10.555], [1.136, 4.664, 12.103], [1.114, 13.397, 12.019], [1.085, 22.125, 12.03], [2.222, 0.301, 12.09], [2.212, 9.028, 12.019], [2.178, 17.766, 11.999], [0.006, 0.988, 12.068], [-0.004, 9.732, 12.069], [-0.038, 18.476, 12.067], [3.356, 5.376, 12.068], [3.331, 14.109, 12.062], [3.289, 22.804, 12.062], [1.13, 7.058, 12.444], [1.086, 15.792, 12.431], [1.074, 24.508, 12.418], [2.231, 2.681, 12.473], [2.212, 11.427, 12.444], [2.182, 20.159, 12.456], [0.041, 3.354, 12.772], [0.026, 12.101, 12.713], [-0.001, 20.832, 12.692], [3.316, 7.718, 12.689], [3.276, 16.473, 12.673], [3.297, 25.09, 12.6], [6.246, 17.874, 14.696], [7.941, 15.661, 15.142], [6.001, 13.546, 14.716], [5.496, 22.507, 14.746], [8.195, 20.265, 15.134], [4.478, 28.138, 15.137], [7.134, 25.946, 14.85], [3.93, 32.91, 15.097], [6.396, 30.752, 14.855], [3.986, 37.315, 15.172], [6.4, 35.312, 14.738], [7.956, 18.278, 17.449], [5.985, 15.708, 17.415], [3.958, 13.426, 17.438], [7.491, 23.062, 17.43], [5.451, 20.58, 17.415], [7.152, 27.744, 17.374], [5.117, 25.288, 17.344], [6.626, 32.538, 17.386], [4.668, 30.118, 17.357], [6.268, 37.251, 17.395], [4.238, 34.858, 17.445], [5.588, 18.364, 19.734], [7.998, 15.986, 19.734], [5.99, 13.609, 19.734], [5.186, 23.12, 19.734], [7.596, 20.742, 19.734], [4.785, 27.876, 19.734], [7.194, 25.498, 19.734], [4.383, 32.632, 19.734], [6.793, 30.254, 19.734], [3.982, 37.387, 19.734], [6.391, 35.009, 19.734], [7.797, 18.364, 22.045], [5.789, 15.986, 22.045], [3.781, 13.609, 22.045], [7.395, 23.12, 22.045], [5.387, 20.742, 22.045], [6.994, 27.876, 22.045], [4.986, 25.498, 22.045], [6.592, 32.632, 22.045], [4.584, 30.254, 22.045], [6.19, 37.387, 22.045], [4.182, 35.009, 22.045]]}, "work_of_adhesion_is_capped": "The calculated work to part is larger than the metal's own work of cohesion, so the work of adhesion is the latter. The work to part is the interface's, and a margin of under about 0.1 J/m² doesn't settle which would break first.", "notes_on_the_results": {"warnings": ["The first layer's atoms have moved sideways against one another by 0.5 Å in rms, so that layer has turned or rearranged under the rest of the film, and the results are for that structure. In PET-MAD this placing takes 3.21 J/m² to part, against a median of 3.20 for all 16."]}, "run_times": ["search of a film's placings with PET-MAD (140 atoms): 107 s on 16 vCPUs (AMD EPYC).", "r²SCAN+rVV10 relaxation of a slab, 10 runs (44 to 140 atoms): 3,191 to 6,182 s each on 16 vCPUs (AMD EPYC, Intel Xeon).", "r²SCAN+rVV10 relaxation of a slab, 2 runs (96 atoms): 137 to 190 s each on 16 vCPUs (AMD EPYC, Intel Xeon)."]}